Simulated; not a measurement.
{"formula": "Lu2Cu(SO4)2(TeO3)2", "space_group": "P-1", "property": "magnetic ground state among collinear orders", "method": {"name": "r²SCAN", "program": "dft", "known_error": "On insulators without a U in our tests, it told rightly whether a magnet has a net moment or is an antiferromagnet in 124 of 135, missed measured ordered moments by 0.4 μB on average, and gave an order to 9 of 22 that really have none. Its competing phases and elements may have used one too. Put on one zero, their energies agreed within 0.13 meV per atom in nine of ten, but about one magnetic run in fifty ended in another state."}, "notes": ["The moments are spins alone, and a site's is that within a sphere whose radius is about 0.4 of its atom's shortest bond.", "A label such as O2 counts that element's sites, in the structure's order.", "The values with spin–orbit coupling rest on a further run, with no atom moved and the spins started along c. All the others leave it out."], "caution": "Some of these results are doubtful; see the notes after them.", "structure": {"cell": {"a": 5.331, "b": 8.102, "c": 8.128, "alpha": 114.96, "beta": 105.7, "gamma": 96.92}, "sites": [["Lu", "2i", 0.3269, 0.2666, 0.4659], ["Cu", "1a", 0, 0, 0], ["Te", "2i", 0.3738, 0.7365, 0.859], ["S", "2i", 0.0924, 0.7719, 0.2717], ["O", "2i", 0.0348, 0.2549, 0.9246], ["O", "2i", 0.0584, 0.8061, 0.773], ["O", "2i", 0.1079, 0.321, 0.6759], ["O", "2i", 0.1992, 0.9745, 0.416], ["O", "2i", 0.3213, 0.6844, 0.2818], ["O", "2i", 0.3724, 0.5773, 0.6103], ["O", "2i", 0.3851, 0.0742, 0.1499]], "relaxed_in": "r²SCAN", "starting_structure": "a measured one from the Crystallography Open Database"}, "values": {"magnetic_order": "antiferromagnetic", "kind_of_order_is_decided_in_this_method": true, "net_moment_μB_per_formula_unit": 0.0, "site_moments_μB": {"Cu": [0.69, -0.69], "O2": [0.06, -0.06], "O7": [0.07, -0.07]}, "with_spin_orbit": {"sizes_of_spin_moments_μB": {"Cu": 0.69}}, "without_it_on_the_same_k_points": {"sizes_of_spin_moments_μB": {"Cu": 0.69}}, "list_of_orders": [{"order": "the ground state's order (spins opposed in all of the Cu–Cu pairs at 5.33 Å, none at 8.10 Å and none at 8.13 Å)", "energy_meV_per_magnetic_atom": -1.8}, {"order": "spins opposed in all of the Cu–Cu pairs at 5.33 Å, all at 8.10 Å and all at 8.13 Å", "energy_meV_per_magnetic_atom": -1.7}, {"order": "spins opposed in all of the Cu–Cu pairs at 5.33 Å, all at 8.10 Å and none at 8.13 Å", "energy_meV_per_magnetic_atom": -1.7}, {"order": "spins opposed in all of the Cu–Cu pairs at 5.33 Å, none at 8.10 Å and all at 8.13 Å", "energy_meV_per_magnetic_atom": -1.7}, {"order": "parallel spins", "energy_meV_per_magnetic_atom": 0}]}, "ground_state": {"method": "r²SCAN", "program": "dft", "energy_above_hull_meV_per_atom": 0}, "notes_on_the_results": {"notes": ["By their coarse meshes of k-points, the list's energies can be several meV off.", "Spins are opposed in all of the Cu–Cu pairs at 5.33 Å. The spins form alternating (100) layers, 4.9 Å apart.", "This is the lowest state found from nine collinear starts. The list's distances and energies, per Cu, are from rougher runs with fewer k-points, on the structure relaxed from parallel spins. With the full k-points, and relaxed only where that promised a gain, this state lies 1.8 meV per Cu below parallel spins. Relaxing this order promised next to no gain, so its structure is the one to which the parallel start relaxed. The list leaves out further states, from −0.1 up.", "Without a U, the gap in r²SCAN of a compound with moments on an open d shell can be several times too narrow."]}}